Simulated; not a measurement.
{"formula": "Ag5Zn8", "space_group": "I-43m", "property": "electron–phonon coupling and superconductivity", "method": {"name": "An attempt at harmonic phonons and their coupling to the electrons by linear response in r²SCAN, without spin–orbit coupling", "program": "dft", "known_error": "In our tests, several metals that have been made had an imaginary phonon in PBEsol, and of the 48 that didn't, three had one in r²SCAN."}, "values": {"electron_phonon_coupling_lambda": null, "superconducting_temperature_K": null}, "structure": {"cell": {"a": 9.29}, "sites": [["Ag", "8c", 0.1796, 0.1796, 0.1796], ["Ag", "12e", 0.3537, 0, 0], ["Zn", "8c", 0.391, 0.391, 0.391], ["Zn", "24g", 0.1856, 0.1856, 0.4703]], "relaxed_in": "r²SCAN", "starting_structure": "a measured one from the Crystallography Open Database"}, "ground_state": {"method": "r²SCAN", "program": "dft", "energy_above_hull_meV_per_atom": 16, "magnetic_order": "none"}, "notes_on_the_results": {"notes": ["No value is given. In r²SCAN it has an imaginary harmonic phonon, of 2.3i meV at Γ, but the energy's curvature along that mode is only −0.083 eV/Å². That is small enough to be an error of the meshes or the functional. In that phonon, Zn has 100% of the atoms' mean square displacement. Of the mean square motion between Zn and its nearest neighbours (Zn and Ag), 1% is along the bonds and the rest across them. No larger mesh was tried, by our limits on a calculation's memory and time."]}, "run_times": {"this_property": ["r²SCAN single point, 2 runs (26 atoms): 8 s (3×3×3 k-mesh) and 34 s (6×6×6 k-mesh) on 4 vCPUs (AMD EPYC).", "r²SCAN relaxation (26 atoms, 5×5×5 k-mesh, 2 steps): 14 s on 16 vCPUs (AMD EPYC).", "r²SCAN DFPT electron–phonon coupling with its ground state, Boltzmann resistivity and Eliashberg equations, completed despite an imaginary phonon (26 atoms, 4×4×4 k-mesh, 2×2×2 q-mesh, 10×10×10 fine k- and q-mesh): 68 min on 60 vCPUs (Intel Xeon).", "Together these used 68 vCPU-hours."]}}